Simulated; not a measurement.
{"formula": "Sr2Ag2Zn15", "space_group": "R-3m", "property": "optical response and colour of a metal", "method": {"name": "r²SCAN", "program": "dft", "known_error": "In our tests on 21 metals, its reflectance near 633 nm missed the measured one by 4 percentage points in the median, but by 19 to 28 in copper, TiN and AuAl₂, and in an earlier test by 38 in VN."}, "notes": ["The spectrum is that of independent particles, without local fields or spin–orbit coupling. The free electrons' damping isn't calculated, but taken as 0.1 eV. The transitions between bands are smeared by 0.1 eV, and their lifetimes, which would smooth peaks and dips, are left out.", "A reflectance is a flat surface's at normal incidence, and the colour is that of its mirror reflection in daylight. They and ε are means over polarisations. The film is free-standing and has that mean ε, and the sunlight is AM1.5G. The sphere is far smaller than the wavelength, and a value for a range is a mean over photon energy.", "The lowest plasmon is taken as the first energy at which ε₁ rises through zero with an ε₂ under 2, or under 5 if that zero is sharp. The strongest peak of energy loss can lie far higher. Over 8 eV ε₁ often grazes zero, so the plasmon can be many eV wide, and another zero could have counted. Its energy hasn't been tested against measurement."], "values": {"unscreened_plasma_energy_of_free_electrons_eV": 4.97, "least_unscreened_plasma_energy_over_polarisations_eV": 4.36, "polarisation_of_plasmon_and_onset": "along c", "lowest_plasmon_eV": 11.13, "interband_onset_eV": null, "reflectance_percent": {"450 nm": 69, "550 nm": 70, "633 nm": 68, "650 nm": 69}, "permittivity_at_633_nm": {"ε1": -13, "ε2": 22}, "interband_ε2": {"0.5 eV": 105, "0.75 eV": 78, "1 eV": 55, "1.25 eV": 37, "1.5 eV": 29, "2 eV": 22, "3 eV": 11, "5 eV": 3.9}, "plasmonic_quality_−ε1/ε2_at_633_nm": 0.6, "colour_CIELAB": {"L*": 87, "a*": -1, "b*": 0, "C*": 1}, "sunlight_absorbed_by_an_opaque_piece_percent": 26, "daylight_through_a_10_nm_film_percent": 18, "width_of_hyperbolic_range_eV": 0.0, "absorption_of_a_small_sphere_in_water_um2_per_um3": {"400 to 700 nm": 12, "700 to 1350 nm": 3.1}, "mean_interband_ε2_from_800_to_2500_nm": 57}, "structure": {"cell": {"a": 9.18, "c": 13.165}, "sites": [["Sr", "6c", 0, 0, 0.3434], ["Ag", "6c", 0, 0, 0.1061], ["Zn", "9d", 0.5, 0, 0.5], ["Zn", "18f", 0.2905, 0, 0], ["Zn", "18h", 0.1648, 0.8352, 0.4901]], "relaxed_in": "r²SCAN", "starting_structure": "a calculated one from the Alexandria database"}, "ground_state": {"method": "r²SCAN", "program": "dft", "energy_above_hull_meV_per_atom": 35, "magnetic_order": "none"}, "notes_on_the_results": {"notes": ["The free electrons' plasma energy is 4.97 eV (4.4 across c and 6.0 along c). The plasmon is given for light polarised along c, where the crystal conducts best. With the transitions between bands, the lowest plasmon lies at 11.13 eV, where that polarisation's ε₁ rises through zero and ε₂, with the free electrons' part, is 1.0.", "For light polarised along c, the ε₂ of the transitions between bands is already over 1 at 0.3 eV, the lowest energy that is looked at, so no onset is given. A clear window, in which it stays under 1 just above the plasmon, is looked for only where the plasmon lies under 5 eV.", "The absorption of a small sphere of it in water has no strong, clear peak between 0.5 and 5 eV, but rises to 133 μm² per μm³ by 5 eV. The sphere's plasmon needs ε₁ near −3.5 and a small ε₂."]}, "run_times": {"this_property": ["r²SCAN single point with independent-particle optics (19 atoms, 200 k-points, 226 bands, k·p interpolation between the k-points): 5.5 min on 4 vCPUs (Intel Xeon)."]}}